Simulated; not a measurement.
{"formula": "Ti2CuGe2", "space_group": "C2/m", "property": "optical response and colour of a metal", "method": {"name": "r²SCAN", "program": "dft", "known_error": "In our tests on 21 metals, its reflectance near 633 nm missed the measured one by 4 percentage points in the median, but by 19 to 28 in copper, TiN and AuAl₂, and in an earlier test by 38 in VN."}, "notes": ["The spectrum is that of independent particles, without local fields or spin–orbit coupling. The free electrons' damping isn't calculated, but taken as 0.1 eV. The transitions between bands are smeared by 0.1 eV, and their lifetimes, which would smooth peaks and dips, are left out.", "A reflectance is a flat surface's at normal incidence, and the colour is that of its mirror reflection in daylight. They and ε are means over polarisations. The film is free-standing and has that mean ε, and the sunlight is AM1.5G. The sphere is far smaller than the wavelength, and a value for a range is a mean over photon energy.", "r²SCAN puts the filled d bands of Cu too high, so any transitions from them begin too low, in a true metal by some tenths of an eV.", "The lowest plasmon is taken as the first energy at which ε₁ rises through zero with an ε₂ under 2, or under 5 if that zero is sharp. The strongest peak of energy loss can lie far higher. Over 8 eV ε₁ often grazes zero, so the plasmon can be many eV wide, and another zero could have counted. Its energy hasn't been tested against measurement."], "structure": {"cell": {"a": 9.752, "b": 3.758, "c": 9.251, "beta": 116.94}, "sites": [["Ti", "4i", 0.0119, 0, 0.1769], ["Ti", "4i", 0.1894, 0, 0.6065], ["Cu", "4i", 0.2969, 0, 0.164], ["Ge", "4i", 0.3564, 0, 0.9326], ["Ge", "4i", 0.4585, 0, 0.6095]], "relaxed_in": "r²SCAN", "starting_structure": "a calculated one from the Alexandria database"}, "values": {"unscreened_plasma_energy_of_free_electrons_eV": 2.89, "least_unscreened_plasma_energy_over_polarisations_eV": 2.55, "polarisation_of_plasmon_and_onset": "in the direction in which the crystal conducts best", "lowest_plasmon_eV": 17.55, "interband_onset_eV": null, "reflectance_percent": {"450 nm": 46, "550 nm": 48, "633 nm": 49, "650 nm": 50}, "permittivity_at_633_nm": {"ε1": 3.4, "ε2": 18}, "interband_ε2": {"0.5 eV": 43, "0.75 eV": 34, "1 eV": 36, "1.25 eV": 25, "1.5 eV": 23, "2 eV": 18, "3 eV": 15, "5 eV": 12}, "colour_CIELAB": {"L*": 75, "a*": 0, "b*": 2, "C*": 2}, "sunlight_absorbed_by_an_opaque_piece_percent": 47, "daylight_through_a_10_nm_film_percent": 26, "width_of_hyperbolic_range_eV": 0.0, "absorption_of_a_small_sphere_in_water_um2_per_um3": {"400 to 700 nm": 14, "700 to 1350 nm": 5.2}, "mean_interband_ε2_from_800_to_2500_nm": 31}, "ground_state": {"method": "r²SCAN", "program": "dft", "energy_above_hull_meV_per_atom": 70, "magnetic_order": "none"}, "notes_on_the_results": {"notes": ["The free electrons' plasma energy is 2.89 eV (3.3 at 19° from c, 2.8 at 45° from a and 2.6 along b). The plasmon is given for light polarised in the direction in which the crystal conducts best. That polarisation's ε₁ first rises through zero at 0.79 eV, but with an ε₂ of 33 that is too damped to count as a plasmon. The lowest zero that is sharp, or has little loss, is the plasmon at 17.55 eV.", "For light polarised in the direction in which the crystal conducts best, the ε₂ of the transitions between bands is already over 1 at 0.3 eV, the lowest energy that is looked at, so no onset is given. A clear window, in which it stays under 1 just above the plasmon, is looked for only where the plasmon lies under 5 eV.", "At 633 nm, depending on the polarisation, the reflectance runs from 46 to 51%, a contrast of 5 points.", "The absorption of a small sphere of it in water has no strong, clear peak between 0.5 and 5 eV, but rises to 40 μm² per μm³ by 5 eV. The sphere's plasmon needs ε₁ near −3.5 and a small ε₂.", "From 4.58 eV to 5.64 eV, ε₁ is negative for one polarisation and positive for another, and that is the widest of several such stretches. But to count as hyperbolic it has to be larger in size than ε₂ in both, and no such range is 0.05 eV wide. Within that stretch it comes nearest at 5.30 eV, where ε is −1.9 + 12i at 56° from a and 2.0 + 13i at 29° from c."]}, "run_times": {"this_property": ["r²SCAN single point with independent-particle optics (10 atoms, 480 k-points, 240-point k-mesh for the optics, 139 bands, k·p interpolation between the k-points): 39 s on 16 vCPUs (AMD EPYC)."]}}